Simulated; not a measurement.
{"material": "amorphous Y₀.₇Al₀.₃O₁.₀₉N₀.₂₇ on GaSb", "family": "amorphous insulators on silicon, germanium and other cubic channels", "design": {"channel": "GaSb", "host": "Y", "guest": "Al", "share": 0.3, "nitrogen": 0.2}, "what": "band alignment of amorphous Y₀.₇Al₀.₃O₁.₀₉N₀.₂₇ and GaSb(001), as the mean of 10 stacks", "method": "A stack is periodic, with two abrupt interfaces on GaSb(001), and has no native oxide, interlayer, hydrogen or fixed charge. Both of the channel's faces end in Ga. The insulator has just enough extra anions to take the electrons of the faces' cut bonds. The insulator was melted and quenched between the faces by the learned potential PET-MAD, with every mass set to 25 u, under restraints that keep the channel whole, its back bonds free of anions, the anions apart and the film unpolarised. Then r²SCAN relaxed it for up to about eight steps at one k-point, with the channel's inner planes held, and lined up the two sides by the potentials at their atoms. The insulator's edges are medians over 6 cells of the glass alone, which PET-MAD quenched and r²SCAN relaxed. They are from PBE0 with 1/ε∞ of exact exchange, in one snapshot of PET-MAD's zero-point and 300 K vibrations. The channel's edges are HSE06's at r²SCAN's lattice, with the valence edge raised as spin–orbit coupling raises r²SCAN's. The code is our DFT code, but for the channel's lattice and spin–orbit shift and the glass's ε∞, which are VASP's. The optical permittivity is from r²SCAN in VASP.", "check_against_measurements": {"summary": "This method failed its check, against internal photoemission from one group on 12 channels and photoemission from seven groups on silicon. Between channels, a change in the insulator's conduction edge over the channel's valence edge was 0.68 eV off (root mean square), where 0.5 was allowed and predicting no change gives 0.70. A change of insulator was 0.69 eV off for electrons, against 0.64, and 0.87 for holes, against 0.92. Without silica, both were about twice as far off as predicting no change. Against internal photoemission, the conduction edges of insulators other than silica lay 0.5 eV too low on silicon, on average, and 0.5 eV too high on germanium. Barriers for holes were 0.7 eV too high on average, and Al₂O₃'s and HfO₂'s on silicon 0.9 to 2.3 eV too high. Nine of the alloy channels weren't compared, SiGe among them. The channel's gap, which the barrier for electrons subtracts, is unchecked, as are the density, the permittivity and the bonds.", "properties": {}}, "caveats": ["The potential feels no long-range field, and it sets where the ions near the interface end up, and so the interface's dipole. Melting eight pairs again in r²SCAN moved their mean barriers by up to 0.7 eV, and the standard errors leave that out.", "A stack has a gap if r²SCAN gives it over 0.3 eV at its one k-point. The others are averaged in, and the mean is unsound if they are the majority.", "By our own rule, a cell is partly crystallised if its cations' strongest Bragg peak is over half a perfect crystal's. Glassy ones have 0.15 to 0.4 of it, and some lie between.", "The hybrid's gaps of these glasses can miss those of real films by about 2 eV either way. Silica's is 9.9 eV against a measured 8.9 (Afanas'ev and Stesmans, 2000)."], "percent_of_stacks_with_a_gap": 100.0, "channel_gap_ev": 0.516, "values": {"electron_barrier_ev": 1.93, "hole_barrier_ev": 2.015, "insulator_gap_ev": 4.461, "density_g_cm3": 4.509, "optical_permittivity": 3.971}, "standard_errors_of_sampling": {"electron_barrier_ev": 0.111, "hole_barrier_ev": 0.093, "insulator_gap_ev": 0.124, "density_g_cm3": 0.066, "optical_permittivity": 0.037}, "standard_deviation_between_stacks_ev": 0.224, "with_the_glass_edges_from": {"r2scan": {"electron_barrier_ev": 1.45, "hole_barrier_ev": 1.141}, "hse06": {"electron_barrier_ev": 1.661, "hole_barrier_ev": 1.717}, "dielectric_dependent_pbe0_at_rest": {"electron_barrier_ev": 2.004, "hole_barrier_ev": 2.104}}, "partly_crystallised_but_counted_with_the_rest": {"stacks": "0 of 10", "cells_of_the_glass": "0 of 6"}, "definitions": "The barrier for holes is the channel's valence edge less the insulator's, and that for electrons is the insulator's conduction edge less the channel's. By our own rule, the glass's valence edge passes over one filled level for every 20 anions, which in oxides usually puts it 0.2 to 0.7 eV under the highest, and with nitrogen can put it further. Its conduction edge passes over up to as many empty levels that are spread over fewer than ten atoms.", "run_times": ["r²SCAN and HSE06 on the channel's crystal in our DFT code (8 atoms): 64 s on 16 vCPUs (AMD EPYC).", "melt, quench and vibrations of the glass with PET-MAD, 6 runs (104 atoms): 1,314 to 2,002 s each on 4 vCPUs (AMD EPYC, Intel Xeon).", "r²SCAN relaxation of the glass in our DFT code, 6 runs (104 atoms): 103 to 409 s each on 16 vCPUs (AMD EPYC, Intel Xeon).", "levels of the glass in our DFT code, once with HSE06 and twice with dielectric-dependent PBE0, 6 runs (104 atoms): 169 to 601 s each on 16 vCPUs (AMD EPYC, Intel Xeon).", "melt and quench of the insulator on the channel with PET-MAD, 10 runs (262 atoms): 1,198 to 1,635 s each on 16 vCPUs (AMD EPYC).", "r²SCAN relaxation of the stack in our DFT code, 10 runs (262 atoms): 307 to 799 s each on 16 vCPUs (AMD EPYC, Intel Xeon)."]}